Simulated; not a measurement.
{"formula": "NaSmTiO4", "space_group": "P4/nmm", "property": "band gap under pressure", "method": {"name": "r²SCAN, from cells of slightly less and more volume with the shape and atoms relaxed, at 0 K", "program": "our DFT code", "known_error": "In our tests of r²SCAN on nine mostly stiff crystals without moments, the gap's dE/d ln V was on average 1.0 eV from the measured one and its dE/dP 7 meV per GPa, though a soft crystal's error per GPa can be many times that; none of those tests used our PAW files with 4f in the core."}, "notes": ["With 4f held in the core, the band edges are those of the other electrons, and the real crystal may have a 4f level between them.", "The remaining notes are on the crystal's structure and ground state.", "Sm is calculated as trivalent, with its 4f electrons held in the core, so their moment and levels are left out. Its PAW file is pslibrary's, regenerated with an added f projector that was set by agreement with VASP.", "Sm's empty 4f level may really lie below the conduction band, and narrow the gap.", "The gap in r²SCAN is usually too narrow, unless a real 4f level lies inside it."], "values": {"gap_slope_with_pressure_meV_per_GPa": 21.6, "gap_slope_with_log_volume_eV": -2.72, "least_direct_gap_slope_with_log_volume_eV": -3.64, "hydrostatic_bulk_modulus_GPa": 126}, "structure": {"origin_choice": 2, "cell": {"a": 3.703, "c": 12.916}, "sites": [["Na", "2c", 0.25, 0.25, 0.0824], ["Sm", "2c", 0.25, 0.25, 0.3927], ["Ti", "2c", 0.25, 0.25, 0.7698], ["O", "2c", 0.25, 0.25, 0.5687], ["O", "2c", 0.25, 0.25, 0.9053], ["O", "4f", 0.75, 0.25, 0.2687]], "relaxed_in": "r²SCAN", "starting_structure": "a calculated one from the Materials Project"}, "ground_state": {"method": "r²SCAN", "program": "our DFT code", "energy_above_hull_meV_per_atom": 9, "band_gap_eV": 3.02, "magnetic_order_without_4f_moments": "none"}, "notes_on_the_results": {"notes": ["With 2% less and more volume (steps of 0.02 in ln V), and the shape and atoms relaxed, the pressure changes by +2.65 and −2.41 GPa, which is a bulk modulus of 126 GPa. Each 1% of volume changes a by 0.31% and c by 0.38%.", "The r²SCAN gap changes by +55 meV when squeezed and by −54 meV when stretched, so dE/d ln V is −2.72 eV and dE/dP is 21.6 meV per GPa.", "The least direct gap changes by +72 meV when squeezed and by −73 meV when stretched, so its dE/d ln V is −3.64 eV and its dE/dP is 28.8 meV per GPa."]}, "run_times": {"this_property": ["Our DFT code, r²SCAN relaxation in a fixed cell, 5 runs (14 atoms, 196 k-points): from 8 s (1 step) to 19 s (6 steps) on 16 vCPUs (AMD EPYC), summing to 61 s.", "Our DFT code, r²SCAN single point with band energies, 3 runs (14 atoms, 50 k-points, bands at 26 k-points): 10 to 11 s each on 4 vCPUs (AMD EPYC), summing to 32 s.", "Together these used 18 vCPU-minutes."]}}